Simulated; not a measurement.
{"formula": "Ti2IrPdCu2Al2", "space_group": "P-4m2", "property": "Bader charges", "method": {"name": "r²SCAN, with Bader's analysis of the density", "program": "our DFT code", "known_error": "In our tests on over 100 crystals, our DFT code's and VASP's mean charges of an element differed by 0.01 e in the median, and by about 0.3 e at most, in perchlorates, where our DFT code's match a calculation with all the electrons."}, "notes": ["Sites are numbered by element in the order of the structure's list, and are given only where an element's atoms differ by 0.05 e or more.", "A Bader charge is not an oxidation state: in a salt it's usually smaller, and in an alloy it also counts how the atoms share the space.", "Our own script averages the atoms' charges, and gives any maximum of the density on a bond between two like atoms of a non-metal or metalloid to those atoms.", "Electrons between the atoms, as in an electride, count as an atom's unless the density has a maximum there.", "The values leave out spin–orbit coupling."], "values": {"mean_charges_e": {"Ti": 1.47, "Ir": -2.84, "Pd": -2.04, "Cu": -0.67, "Al": 1.64}, "charges_of_unlike_sites_e": {"Cu1": -0.64, "Cu2": -0.7}, "mean_basin_volumes_Å3": {"Ti": 9.5, "Ir": 26.4, "Pd": 22.8, "Cu": 14.8, "Al": 7.3}}, "structure": {"cell": {"a": 4.3, "c": 6.088}, "sites": [["Ti", "2g", 0, 0.5, 0.2435], ["Ir", "1a", 0, 0, 0], ["Pd", "1c", 0.5, 0.5, 0.5], ["Cu", "1b", 0.5, 0.5, 0], ["Cu", "1d", 0, 0, 0.5], ["Al", "2g", 0, 0.5, 0.7501]], "relaxed_in": "r²SCAN", "starting_structure": "a calculated one from the Open Quantum Materials Database"}, "ground_state": {"method": "r²SCAN", "program": "our DFT code", "energy_above_hull_meV_per_atom": 25, "magnetic_order": "none"}, "run_times": {"this_property": ["Our DFT code, r²SCAN single point with Bader charges (8 atoms, 768 k-points): 40 s on 4 vCPUs (AMD EPYC)."]}}